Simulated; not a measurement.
{"formula": "La2MnAl3", "space_group": "R-3m", "property": "orbital make-up of the electronic states", "method": {"name": "r²SCAN, with Löwdin's projections of the states", "program": "our DFT code", "known_error": "In our tests on 61 crystals, our DFT code and VASP agreed within 0.05 eV on a centre and 1 point on a share nine times in ten, but another choice of orbitals often changes a share by 10 to 60% of itself, and typically moves a centre by 0.1 eV, or by 0.3 for an early metal's d and 0.7 for a metal's p."}, "notes": ["Our DFT code projects the states on free atoms' orbitals, made orthogonal by Löwdin's method, and our own script averages over energy, so counts and shares are approximate.", "A shell's centre is the mean energy of the middle 80% of its filled states, over all its element's atoms, and its marks are the means around their 10% and 90% points. Its count includes its share of the bonds, so a formally empty shell has one too.", "Energies are from the Fermi level, and states are counted down to −12 eV, or −17 for La 5d and Al 3p. A shell may have gaps between its marks, so its centre is a mean and needn't be a level. Weight in a distant band can pull a mark far out, and the centre too.", "Densities of states are of both spins, and are converged to about 5%, except beside narrow peaks and in dips. Those at the Fermi level are averaged over about 0.1 eV, so beside a steep edge they take in its tail.", "The rest of the states lies in shells that aren't named, such as most elements' outer s, or in no orbital, as between the atoms. Most metals' empty p shells aren't projected on, so their neighbours' counts and shares take in part of that weight.", "The d shell of La is wide enough to take in part of the neighbours' states, so its weight in the filled states and at the Fermi level can be too high.", "The f shell of La is empty in the free atom, so its count is mixed in from other states, and its weight in the filled states and at the Fermi level depends much on the projection.", "The remaining notes are on the crystal's structure and ground state.", "r²SCAN can give a metal moments that are too large, or that the real one lacks, and can choose the wrong order."], "values": {"filled_shells": {"La 5d": {"electrons_per_atom": 2.4, "centre_eV": -1.99, "lower_mark_eV": -5.3, "upper_mark_eV": -0.4}, "La 4f": {"electrons_per_atom": 0.2, "centre_eV": -1.29, "lower_mark_eV": -3.7, "upper_mark_eV": -0.2}, "Mn 3d": {"electrons_per_atom": 5.4, "centre_eV": -3.18, "lower_mark_eV": -4.0, "upper_mark_eV": -1.2}, "Al 3p": {"electrons_per_atom": 2.2, "centre_eV": -2.46, "lower_mark_eV": -6.0, "upper_mark_eV": -0.7}}, "states_at_the_fermi_level_per_eV_per_atom": 0.56, "mean_states_per_eV_per_atom_in_ranges_from_the_fermi_level": {"−1.5 to 0 eV": 0.65, "−0.3 to 0 eV": 0.51, "0 to 0.3 eV": 0.61, "0 to 1.5 eV": 0.87}, "shares_at_the_fermi_level_percent": {"La 5d": 42, "Al 3p": 24, "Mn 3d": 15, "La 4f": 6, "the rest": 13}, "states_at_the_fermi_level_per_eV_per_atom_of_its_element": {"La 5d": 0.7, "La 4f": 0.11, "Mn 3d": 0.5, "Al 3p": 0.27}}, "structure": {"cell": {"a": 5.817, "c": 13.727}, "sites": [["La", "6c", 0, 0, 0.3782], ["Mn", "3a", 0, 0, 0], ["Al", "9d", 0.5, 0, 0.5]], "relaxed_in": "r²SCAN", "starting_structure": "a calculated one from the Alexandria database"}, "ground_state": {"method": "r²SCAN", "program": "our DFT code", "energy_above_hull_meV_per_atom": 0, "magnetic_order": "ferromagnetic"}, "notes_on_the_results": {"notes": ["Within 1.5 eV of the Fermi level the density of states, per eV and atom and averaged over about 0.1 eV, is highest (1.21) at +0.85 eV. Within 1.5 eV of the Fermi level it is lowest (0.50) at −0.20 eV."]}, "run_times": {"this_property": ["Our DFT code, r²SCAN single point with density of states (6 atoms, 8×8×8 k-mesh, 14×14×14 k-mesh for the density of states, spin-polarised): 23 s on 16 vCPUs (AMD EPYC)."]}}